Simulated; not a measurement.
{"material": "amorphous Ge₁₈Te₇₂Se₁₀", "family": "infrared chalcogenide glasses", "design": {"base": "Te", "second": "Se", "second_percent": 10, "third": "Ge", "third_percent": 18, "fourth": null, "fourth_percent": 0}, "nominal_atomic_percent": {"Ge": 18.0, "Se": 10.0, "Te": 72.0}, "method": "A learned potential (a NEP) cooled 6 melts of about 100 atoms (starting temperature 1200 K) at 0.7 K/ps, under 0.3 GPa, and another, PET-MAD, annealed them. r²SCAN+rVV10 then relaxed each glass's atoms and volume at 0 K. The melts were cooled under a load, which was chosen to bring six trial glasses near their measured densities. So fast a quench leaves more disorder than a real glass has, and the composition may really crystallise or unmix. VASP then calculated the cells in r²SCAN+rVV10 at one k-point, without spin. A cell counts as relaxed if no force is over 0.15 eV/Å. A learned potential proposes how the ions follow a strain or a field, and directions in which it slides are pinned. That can leave one cell's modulus a fifth too high. The moduli are Voigt's averages, an upper bound. Neighbours are counted within 0.4 Å of the sum of their covalent radii but not across four-membered rings, and their means are over the atoms. The mean bond length averages each kind of bond's median. The formation energy is from the elements' crystals and molecules, whose runs had their own cutoff and k-meshes, with no correction. The electrons' responses are plain r²SCAN's. The spectrum is of independent electrons on a finer mesh, with the empty bands raised by HSE06's shift. Tauc's line is fitted where α is 100,000 to 400,000 per cm. The index is at 1550 nm, from that spectrum alone. The index leaves out the defects' absorption, below the Tauc gap or under 0.25 eV in r²SCAN. A nearly gapless cell's index can be a fifth from the others'.", "check_against_measurements": {"summary": "Against measurements on chalcogenide films and glasses, this method's mean error, and its root-mean-square error in a change, were: density 3% low and 4% (32 cases, and 1 with no value); Young's modulus 14% low and 20% (32 cases); index 7% high and 11% (18 cases); dielectric constant κ 4% high and 24% (8 cases, and 2 with no value); Tauc gap 22% low and 29% (27 cases). Over amorphous materials of all sorts, they were 1% high and 2% for 50 bond lengths, and 1% high and 13% for 53 coordination numbers. Between like materials the Tauc gap did no better than predicting no change. There were too few cases to judge dielectric constant κ. No formation energy or thermal conductivity was compared.", "properties": {"density": {"bar": "met", "least_change_taken_as_resolved": "10%"}, "Young's modulus": {"bar": "missed, with an error in a change of 20%, against a bar of 13% and 44% for predicting no change", "least_change_taken_as_resolved": "22%"}, "refractive index": {"bar": "missed, with an error in a change of 11%, against a bar of 3.5% and 22% for predicting no change", "least_change_taken_as_resolved": "13%"}, "mean bond length": {"bar": "missed, with an error in a change of 2.7% among films, against a bar of 2% and 22% for predicting no change", "least_change_taken_as_resolved": "4%"}, "mean coordination number": {"bar": "missed, with an error in a change of 13% (15% among films), against a bar of 10% and 69% for predicting no change", "least_change_taken_as_resolved": "17%"}}, "failed": {"Tauc gap, between like materials": "an error in a change of 29%, against a bar of 9% and 24% for predicting no change"}}, "remarks": ["Tauc's line is fitted to the cells' mean r²SCAN spectrum of independent electrons, raised by that much, where α is 100,000 to 400,000 cm⁻¹."], "density_g_per_cm3": {"mean": 5.314, "standard_error": 0.023, "cells": 5}, "youngs_modulus_gpa": {"mean": 18.94, "standard_error": 0.752, "cells": 5}, "refractive_index": {"mean": 4.146, "standard_error": 0.066, "cells": 3}, "static_dielectric_constant": {"mean": 25.262, "standard_error": 0.938, "cells": 2}, "tauc_gap_ev": {"mean": 0.722, "standard_error": 0.049, "cells": 3}, "mean_coordination": {"mean": 2.492, "standard_error": 0.023, "cells": 5}, "mean_bond_length_angstrom": {"mean": 2.682, "standard_error": 0.007, "cells": 5}, "formation_energy_ev_per_atom": {"mean": 0.048, "standard_error": 0.003, "cells": 5}, "reuss_lower_bound_on_youngs_modulus_gpa": 17.144, "neighbours": {"Ge": {"Ge": {"number": 0.022, "median_distance_angstrom": 2.471}, "Se": {"number": 1.011, "median_distance_angstrom": 2.394}, "Te": {"number": 2.8, "median_distance_angstrom": 2.631}}, "Se": {"Ge": {"number": 1.82, "median_distance_angstrom": 2.394}, "Te": {"number": 0.22, "median_distance_angstrom": 2.67}}, "Te": {"Ge": {"number": 0.7, "median_distance_angstrom": 2.631}, "Se": {"number": 0.031, "median_distance_angstrom": 2.67}, "Te": {"number": 1.489, "median_distance_angstrom": 2.83}}}, "spectrum": {"note": "Near and below the gap it includes the defect states that so fast a quench leaves.", "photon_energy_ev": [0.2, 0.7, 1.2, 1.7, 2.2, 2.7, 3.2, 3.7], "epsilon_2": [0.0, 0.073, 6.485, 12.623, 14.665, 14.953, 12.376, 10.055]}, "notes_on_the_results": {"remarks": ["Cell 3 gave no response to a field. The electrons didn't reach self-consistency.", "Cell 4 gave no relaxation. The relaxation stalled.", "HSE06's highest filled and lowest empty levels at Γ, which may be a defect's, lie 0.96, 0.82, 0.88 eV apart in the cells. It puts the six levels on each side of the gap 0.35 eV further apart, on average, than r²SCAN does.", "The cells' own indices are 4.103, 4.060, 4.273, and those cells' mean density is 5.312 g/cm³.", "These cells' mean spectrum absorbs at the index's wavelength (α is about 5,000 cm⁻¹), so that figure is the real part."]}, "run_times": ["melt and quench on a learned NEP in LAMMPS, and an anneal on PET-MAD-S 1.6, 6 runs (100 atoms): 1,049 to 1,651 s each on 4 vCPUs (AMD EPYC).", "r²SCAN+rVV10 relaxation in VASP, 6 runs (100 atoms): 748 to 3,063 s each on 16 vCPUs (AMD EPYC).", "r²SCAN response to a field in VASP, 2 runs (100 atoms): 3,030 to 4,149 s each on 16 vCPUs (AMD EPYC).", "r²SCAN+rVV10 force constants in VASP, 2 runs (100 atoms): 783 to 838 s each on 16 vCPUs (AMD EPYC).", "r²SCAN+rVV10 elastic constants in VASP, 5 runs (100 atoms): 782 to 2,331 s each on 16 vCPUs (AMD EPYC, Intel Xeon).", "HSE06 levels in VASP, 3 runs (100 atoms): 196 to 269 s each on 16 vCPUs (AMD EPYC).", "r²SCAN optical spectrum in VASP, 3 runs (100 atoms): 587 to 834 s each on 16 vCPUs (AMD EPYC, Intel Xeon).", "r²SCAN response to a field in VASP, with no result: 11,833 s on 16 vCPUs (Intel Xeon)."]}